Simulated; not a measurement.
{"series": "H2* → 2 H* on Rh(211)", "what_changes": "the layer that covers the face", "about": "These values are gathered from the members' own records, and the series may have further members that aren't given here. A pair of members is compared in the methods that have both. The methods disagree on it if two put it in opposite orders, each by more than any stated margin, and it's otherwise too close to tell if one is within that margin. Signs are counted likewise. A percentage is null where the mean size is within the margin. Agreement between methods doesn't show that they're right.", "quantities": [{"quantity": "the top above the free molecule, in eV", "methods_and_checks": ["Plane-wave PAW DFT. rev-vdW-DF2 made the structures and vibrations, from starts that learned potentials proposed, and r²SCAN+rVV10, optB88-vdW and RPBE are single points on those structures. optB88-vdW is close kin to rev-vdW-DF2, so their agreement shows little. RPBE has no dispersion, so it binds large fragments too weakly, to the slab and to each other. A star marks what is adsorbed. Energies are electronic, with no zero-point energy unless they say so. PET-MAD ran with D3 dispersion. A covered cell keeps its whole layer, and no barrier to getting through that is counted. Against 15 barriers of small molecules on Ru, Rh, Ir and NiAl, derived from measurements (three are those of functionals that match molecular beams, one of them RPBE), the mean absolute error was 0.41 eV (46% of the mean size) in rev-vdW-DF2, 0.50 (55%) in r²SCAN+rVV10, 0.35 (39%) in optB88-vdW and 0.16 (18%) in RPBE. On average rev-vdW-DF2 put the 7 from the gas 0.56 eV (77%) too low, the 5 splittings on the surface 0.29 eV (31%) too low and the 3 recombinations 0.28 eV (22%) too high. In rev-vdW-DF2, 29 differences between them of over 0.2 eV (0.87 on average) were 58% off, and 86% had the right sign. So rev-vdW-DF2 missed our pass mark (0.2 eV and 25%, with differences under 50% off and 85% right in sign). RPBE met it. Trends between faces are barely tested. No measured case had a halogen, a precursor or a large ligand, or was on Mo or a silicide. That check is of clean faces. Among spectators only two values were checked, water's binding among O on Ru and CO's barrier to burning among O on Rh (with 0.44 of a layer, against the measured 0.5), and the mean absolute error was 0.18 eV (20% of the mean size) in rev-vdW-DF2, 0.33 (37%) in r²SCAN+rVV10, 0.18 (21%) in optB88-vdW and 0.27 (30%) in RPBE. These are too few for a pass."], "members": [{"member": "none", "rev-vdW-DF2": -0.58, "r²SCAN+rVV10": -0.76, "optB88-vdW": -0.5, "RPBE": -0.36}, {"member": "(Cp)*, 4 in the cell, or 2.2 a nm² (Cp is cyclopentadienyl, C5H5)", "note": "Its own record lists doubts. ", "rev-vdW-DF2": 0.0, "r²SCAN+rVV10": -0.29, "optB88-vdW": 0.2, "RPBE": 0.88}, {"member": "(EtCp)*, 4 in the cell, or 2.2 a nm² (EtCp is ethylcyclopentadienyl, C7H9)", "note": "Its own record lists doubts. ", "rev-vdW-DF2": -0.05, "r²SCAN+rVV10": -0.2, "optB88-vdW": -0.03, "RPBE": 0.31}, {"member": "(MeCp)*, 4 in the cell, or 2.2 a nm² (MeCp is methylcyclopentadienyl, C6H7)", "note": "On the lowest proposed path DFT found no saddle, and its start relaxed straight to the products. Its own record lists doubts.", "rev-vdW-DF2": -0.35, "r²SCAN+rVV10": -0.53, "optB88-vdW": -0.27}, {"member": "acac*, 4 in the cell, or 2.2 a nm² (acac is acetylacetonate, C5H7O2)", "note": "Its own record lists doubts.", "rev-vdW-DF2": -0.19, "r²SCAN+rVV10": -0.3, "optB88-vdW": -0.1, "RPBE": -0.03}, {"member": "hfac*, 4 in the cell, or 2.2 a nm² (hfac is hexafluoroacetylacetonate, C5HO2F6)", "note": "Its own record lists doubts.", "rev-vdW-DF2": -0.3, "r²SCAN+rVV10": -0.49, "optB88-vdW": -0.19, "RPBE": 0.15}, {"member": "CH2CHCH2*, 3 in the cell, or 2.8 a nm²", "note": "Its own record lists doubts.", "r²SCAN+rVV10": -0.27, "optB88-vdW": 0.1, "RPBE": 0.46}, {"member": "Cl*, 6 in the cell, or 5.6 a nm²", "note": "Its own record lists doubts.", "rev-vdW-DF2": -0.28, "r²SCAN+rVV10": -0.47, "optB88-vdW": -0.17, "RPBE": 0.03}, {"member": "O*, 8 in the cell, or 7.5 a nm²", "note": "Its own record lists doubts.", "rev-vdW-DF2": -0.31, "r²SCAN+rVV10": -0.5, "optB88-vdW": -0.18, "RPBE": -0.03}, {"member": "H*, 16 in the cell, or 15.0 a nm²", "note": "Its own record lists doubts.", "rev-vdW-DF2": -0.11, "r²SCAN+rVV10": -0.3, "optB88-vdW": 0.08, "RPBE": 0.18}]}]}